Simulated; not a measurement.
{"formula": "Ag2Al2Te3Se", "space_group": "C2", "property": "electric field gradients and quadrupole couplings", "method": {"name": "r²SCAN+rVV10", "program": "dft", "known_error": "In our tests on 74 crystals, 83 quadrupole couplings of various elements lay typically 10% from the measured ones, and within 25% four times in five, though small ones can be far off."}, "notes": ["The gradients are for atoms at rest. Vzz is the tensor's principal value of largest size. A coupling is the size of eQVzz/h, for the isotope's tabulated quadrupole moment Q (Stone, IAEA, INDC(NDS)-0833, 2021). A site's number counts its element's sites in the structure's order.", "Spin–orbit coupling is left out, which can move the gradients at and beside Te. In our tests it moved some heavy elements' by next to nothing, and Bi's in Bi₂Se₃ by over half.", "The remaining notes are on the crystal's structure and ground state.", "r²SCAN+rVV10 puts Cu's and Ag's filled d levels too high, so such a compound's gap is typically 0.6 to 1.1 eV too narrow, and can close.", "With spin–orbit coupling a gap in r²SCAN+rVV10 is usually too narrow, so it needn't be nearer the real one than the gap without."], "caution": "Some of these results are doubtful; see the notes after them.", "values": {"sites": {"Ag": {"Vzz_1e21_V_per_m2": 3.17, "asymmetry": 0.2}, "Al": {"Vzz_1e21_V_per_m2": -0.2, "asymmetry": 0.39, "Vzz_axis": "at 15° to its shortest bond (to Se)", "isotope": "27Al", "quadrupole_coupling_size_MHz": 0.726, "highest_NQR_line_MHz": 0.212}, "Te1": {"Vzz_1e21_V_per_m2": -22.1, "asymmetry": 0.63}, "Te2": {"Vzz_1e21_V_per_m2": -17.7, "asymmetry": 0.97}, "Se": {"Vzz_1e21_V_per_m2": -11.7, "asymmetry": 0.78}}}, "structure": {"cell": {"a": 13.175, "b": 6.289, "c": 6.218, "beta": 117.11}, "sites": [["Ag", "4c", 0.1188, 0, 0.8582], ["Al", "4c", 0.1205, 0.4774, 0.3822], ["Te", "2a", 0, 0.7102, 0], ["Te", "4c", 0.25, 0.7346, 0.7307], ["Se", "2b", 0, 0.27, 0.5]], "relaxed_in": "r²SCAN+rVV10", "starting_structure": "a calculated one from the Open Quantum Materials Database"}, "ground_state": {"method": "r²SCAN+rVV10", "program": "dft", "energy_above_hull_meV_per_atom": 15, "magnetic_order": "none"}, "notes_on_the_results": {"notes": ["By Löwdin's projections, Al's p orbital along the axis of Vzz holds 0.57 electrons, and the two across it 0.60 each on average. These counts move charge from anions to cations, so they compare only between sites with like neighbours, and to about 0.03 electron. In our tests an imbalance of under 0.2 electron followed the gradient poorly.", "Where the asymmetry is near 1, Vzz's sign and axis say little."]}, "run_times": {"this_property": ["r²SCAN+rVV10 single point with electric field gradients (8 atoms, 180 k-points): 31 s on 4 vCPUs (AMD EPYC).", "r²SCAN+rVV10 single point (8 atoms, 180 k-points): 63 s on 4 vCPUs (Intel Xeon).", "Together these used 6.3 vCPU-minutes."]}}